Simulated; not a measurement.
{"property": "capture of carriers at a defect's level", "host": "4H-SiC", "formula": "SiC", "space_group": "P6_3mc", "defect": "Mg on a site of Si next to a vacancy of C", "symbol": "Mg_Si–v_C", "level": "(+1/0)", "lies_on": "the hexagonal site of Si and the quasi-cubic site of C", "series": ["Capture at the levels of Mg_Si–v_C in 4H-SiC", "Capture at the (+1/0) level of Mg_Si in 4H-SiC, alone and with a neighbouring defect", "Capture at the (+1/0) level of v_C in 4H-SiC, alone and with a neighbouring defect"], "method": "Every value is calculated by DFT, and not measured, in our plane-wave PAW DFT code. Each is under its method's name: the screened hybrid HSE06; DD-r²SCAN, which is r²SCAN with a share of 1/ε∞ = 0.151 of unscreened exact exchange; the middle-range hybrid HISS; or plain r²SCAN, whose gap is too narrow. The cell has 160 sites, on r²SCAN's lattice, with a shifted 2×2×2 k-mesh and smooth cutoffs centred on 390 eV (HSE06, DD-r²SCAN, HISS and r²SCAN). Each charge's start came from a search of many sites, shapes and spins in r²SCAN and HSE06, on an earlier build. HSE06 relaxed those starts. To find two states that a downhill path joins, one charge's structure is then given the other charge and relaxed. Each method relaxed both states at those spins, and followed each along the line through the minima, with closed shells kept unpolarised. Lower electronic states were searched for at both minima's structures, and not at the other points. The points take a looser SCF tolerance than the default, which moved a test's energy by under 0.2 meV. Where the carrier leaves its orbital on the defect, the difference of the two curves is extended as a straight line. Levels have Kumagai and Oba's correction (Phys. Rev. B 89, 195205), and count from that method's own band edges. The ions beyond the cell are added, as a second vibration that a point charge displaces, to the relaxation energies, Huang–Rhys factors, light, barriers and cross-sections. Cross-sections follow Alkauskas, Yan and Van de Walle (Phys. Rev. B 90, 075202), on each method's anharmonic curves. All take HSE06's electron–phonon coupling with the bands within 26 meV of the edge, uncorrected for the cell's charge, and a point charge's Sommerfeld factor at HSE06's harmonic mean mass. That analysis is by our own code. There is no spin–orbit coupling, dispersion term, vibrational entropy or narrowing of the gap by vibrations.", "lab_check": {"result": "This kind missed most of the marks that were set before it was compared with measurements. Only its levels passed. The figures are HSE06's, mostly for Si, Ge and GaN, and no gate oxide or silicon nitride was checked.", "levels": "Passed in HSE06 and DD-r²SCAN, and missed in the other two. 55 of 57 were found, and missed by 0.13 eV on average (10% of the gap), and by up to 0.67. DD-r²SCAN's missed by 0.13, HISS's by 0.18 and r²SCAN's by 0.28. Differences within a host missed by 0.14 eV, which is 90% of their mean size, though those over 0.2 eV had the right sign in 93% of pairs. The only three in oxides (Ga₂O₃ and ZnO) were all about 0.4 eV too shallow (34 to 71% of their depth). HSE06's gaps of GaN and AlN are 8% too narrow, and the other hybrids' 5 to 16% too wide. Oxides' gaps may be further off.", "relaxation_energies": "Missed. 20 were too large by 0.17 eV on average (53% of the measured mean), as an offset and not a factor, and the other hybrids' were larger still. In GaN about 0.07 eV of that comes from how the measured ones are defined. Changes within a host were good to 28%, and those over 0.1 eV had the right sign in 96% of pairs. Ten phonon energies were 37% too low, largely as they leave out the ions beyond the cell.", "light": "Missed. All 16 energies were too low, by 0.45 eV on average (17%; DD-r²SCAN's missed by 12% and HISS's by 11%) and by up to 1.3 in ZnO, though changes over 0.2 eV within a host all had the right sign. Ten widths in GaN were within 11% on average, but their order was unreliable.", "cross_sections": "Missed badly. 30 of 44 got a value. The 16 that release under three times their relaxation energy were off by a median factor of 10, and by up to 10⁵. The other 14 were off by a median factor of about 6,000, and by up to 10¹⁰ or more, nearly all too low, as were all 7 at attractive centres.", "barriers": "Missed. The cross-sections' own had a value for only 11, which missed by 0.02 eV on average, or as much as their size. Of the 16 classical barriers on the curves, 8 were under 0.1 eV, and the rest were 0.12 to 2.3 eV. So a high barrier or a small cross-section here doesn't show that the real capture is slow."}, "known_error": "A random sample, of 69 levels of 25 defects, was repeated in HSE06 in a cell about twice as large, at one k-point. In gaps over 2 eV the levels moved by 0.3% of the gap on average, the relaxation energies by 1.5% of their mean and the barriers by 5% of theirs. In narrower gaps those were 1.3%, 7% and 27%, the last mostly in a few cases. Cross-sections typically moved under twofold, but at worst by over 10⁵ (in Ge). By the later, fuller set of those repeats, about one in nine distances between the minima, and one in seven Huang–Rhys factors, moved by 10% or more. Searching 26 crossings in all coordinates changed their barriers by about 20% of their mean, and lowered 5 by over 0.1 eV. In a small cell, VASP's HSE06 repeated 172 sums of the two relaxation energies to 0.3% of their mean in the wider gaps, and to 0.5% in the narrower. In one more it ended in another electronic state, and was 55% higher. A barrier that rests on an extended curve is rough. Searching 61 defects again, with three times the random moves, found a lower state at 7 of their 183 stable charges (4%).", "definitions": "Q is the mass-weighted distance along the straight line from the higher charge's minimum (x = 0) to the lower's (x = 1). A charge's relaxation energy is its energy at the other's structure above its own minimum. Its phonon energy is from the cell's curvature along Q about that minimum, and its Huang–Rhys factor counts the phonons in its relaxation. A barrier on the curves is the least classical energy at which the two states meet, with the carrier at its band's edge. Tunnelling or a crossing off the line can make a real activation energy far lower, and a repulsive centre's field adds to it. Marcus's is (released − λ)²/4λ, for the mean relaxation energy λ, where the two are within twofold. A capture is inverted if it releases more than the final charge's relaxation energy. Light's energies are vertical ones, between the level and that band's edge. They're given where they lie in the gap and both charges keep the carrier on the defect, and don't show that it glows. A width is at half height, for a Gaussian. It takes one vibration along the line for all those in the cell, and so is narrower than they would give wherever soft and stiff ones both take part. A cross-section is for direct capture by many phonons alone, into one final structure, and is the coefficient over √(3kT/m), with the density-of-states mass. It leaves out capture through excited or hydrogen-like states, other vibrations, Auger capture and light, so a real one can be far larger. The carrier is taken to be in its band, though many oxides trap holes by themselves. A host's atom between the sites, with an empty site beside it, has sometimes just swung aside by about 1 Å, with its bonds whole. A small v is a vacancy.", "band_gap_eV": {"HSE06": 3.14, "DD-r²SCAN": 3.5, "HISS": 3.68, "r²SCAN": 2.61}, "level_above_valence_band_eV": {"HSE06": 0.35, "DD-r²SCAN": 0.5, "HISS": 0.6, "r²SCAN": 0.08}, "distance_between_the_minima_u½Å": {"HSE06": 0.88, "DD-r²SCAN": 0.91, "HISS": 0.99, "r²SCAN": 0.75}, "longest_move_of_an_atom_Å": {"HSE06": 0.09, "DD-r²SCAN": 0.09, "HISS": 0.1, "r²SCAN": 0.07}, "part_of_each_relaxation_energy_from_ions_beyond_the_cell_eV": 0.09, "states": [{"charge": 1, "net_spin_μB": 1, "structure_in_HSE06": "One Mg lies on a 4-fold site of Si, with 3 C at 2.08 to 2.21 Å. A 4-fold site of C is empty, 1.70 Å from the Mg.", "relaxation_energy_eV": {"HSE06": 0.34, "DD-r²SCAN": 0.36, "HISS": 0.46, "r²SCAN": 0.22}, "phonon_energy_meV": {"HSE06": 53, "DD-r²SCAN": 54, "HISS": 57, "r²SCAN": 49}, "Huang_Rhys_factor": {"HSE06": 5.4, "DD-r²SCAN": 5.7, "HISS": 7.2, "r²SCAN": 3.3}}, {"charge": 0, "net_spin_μB": 0, "structure_in_HSE06": "One Mg lies on a 4-fold site of Si, with 3 C at 2.08 Å. A 4-fold site of C is empty, 1.79 Å from the Mg.", "relaxation_energy_eV": {"HSE06": 0.41, "DD-r²SCAN": 0.44, "HISS": 0.53, "r²SCAN": 0.32}, "phonon_energy_meV": {"HSE06": 60, "DD-r²SCAN": 61, "HISS": 63, "r²SCAN": 59}, "Huang_Rhys_factor": {"HSE06": 6.1, "DD-r²SCAN": 6.5, "HISS": 7.7, "r²SCAN": 4.6}}], "electron_capture": {"reaction": "Mg_Si–v_C(+1) + e⁻ → Mg_Si–v_C(0)", "centre": "attractive", "energy_released_eV": {"HSE06": 2.79, "DD-r²SCAN": 3.0, "HISS": 3.08, "r²SCAN": 2.53}, "barrier_rests_on_an_extended_curve_in": "r²SCAN", "barrier_on_the_curves_eV": {"HSE06": "over 2.5", "DD-r²SCAN": "over 2.5", "HISS": "over 2.5", "r²SCAN": "over 2.5"}, "Marcus's_barrier_eV": {"HSE06": "over 2.5", "DD-r²SCAN": "over 2.5", "HISS": "over 2.5", "r²SCAN": "over 2.5"}, "emitted_light_eV": {"HSE06": 2.38, "DD-r²SCAN": 2.55, "HISS": 2.55, "r²SCAN": 2.21}, "its_width_at_0_K_eV": {"HSE06": 0.42, "DD-r²SCAN": 0.43, "HISS": 0.46, "r²SCAN": 0.38}, "absorbed_light_that_frees_the_carrier_eV": {"HSE06": 3.13, "DD-r²SCAN": 3.36, "HISS": 3.53}, "doubts_on_the_cross_section": "In HSE06 the capture releases over three times its relaxation energy, where one vibration gives far too little, and other routes usually take over. An attractive centre often captures much faster through its hydrogen-like states.", "direct_multiphonon_cross_section_at_300_K_cm²": {"HSE06": "under 1e-24", "DD-r²SCAN": "under 1e-24", "HISS": "under 1e-24", "r²SCAN": "under 1e-24"}, "in_HSE06": {"coupling_eV_per_u½Å": 0.0055, "coupling_taken_at": "Mg_Si–v_C(0)", "Sommerfeld_factor_at_300_K": 9.5}}, "hole_capture": {"reaction": "Mg_Si–v_C(0) + h⁺ → Mg_Si–v_C(+1)", "centre": "neutral", "energy_released_eV": {"HSE06": 0.35, "DD-r²SCAN": 0.5, "HISS": 0.6, "r²SCAN": 0.08}, "barrier_rests_on_an_extended_curve_in": "DD-r²SCAN and HISS", "barrier_on_the_curves_eV": {"HSE06": 0.0, "DD-r²SCAN": 0.02, "HISS": 0.01, "r²SCAN": 0.03}, "Marcus's_barrier_eV": {"HSE06": 0.0, "DD-r²SCAN": 0.01, "HISS": 0.01, "r²SCAN": 0.03}, "emitted_light_eV": {"DD-r²SCAN": 0.14, "HISS": 0.15}, "absorbed_light_that_frees_the_carrier_eV": {"HSE06": 0.76, "DD-r²SCAN": 0.95, "HISS": 1.13, "r²SCAN": 0.4}, "doubts_on_the_cross_section": "A value over 2.6e-14 cm² passes what s-wave scattering allows at 300 K, so it only shows that the capture is very fast.", "direct_multiphonon_cross_section_at_300_K_cm²": {"HSE06": 3.1e-14, "DD-r²SCAN": 2.4e-14, "HISS": 2.6e-14, "r²SCAN": 1.4e-14}, "its_range_among_the_hybrids_in_decades": 0.1, "in_HSE06": {"coupling_eV_per_u½Å": 0.093, "coupling_taken_at": "Mg_Si–v_C(+1)", "Sommerfeld_factor_at_300_K": 1.0, "coefficient_at_300_K_cm³_per_s": 2.8e-07, "cross_section_cm²": {"150 K": 4.5e-14, "450 K": 2.4e-14}, "its_activation_energy_near_300_K_eV": -0.01}}, "agreement_between_methods": {"the_level_lies": {"in the gap's lower half": "HSE06, DD-r²SCAN, HISS and r²SCAN"}, "the_lower_barrier_on_the_curves_is": {"the hole's": "HSE06, DD-r²SCAN, HISS and r²SCAN"}, "the_electron's_capture_is": {"inverted": "HSE06, DD-r²SCAN, HISS and r²SCAN"}, "the_hole's_capture_is": {"inverted": "HSE06, DD-r²SCAN and HISS", "not inverted": "r²SCAN"}, "range_of_λ_among_the_hybrids_as_percent_of_its_mean": 28}, "atoms_in_HSE06": {"orbital_that_takes_the_carrier": "By Löwdin's projections at x = 0.5 and one k-point, which can make like atoms differ, it has 46% on C3 (mostly p), 7% on C1 (mostly p) and 6% on C2 (mostly p), and 8% on the half of the atoms that is furthest from the defect.", "bonds_and_near_distances_that_change_most_Å_from_+1_to_0": ["C3–Mg1 2.211 → 2.078", "Si2–Mg1 3.017 → 3.067", "Si3–Mg1 3.081 → 3.129", "Si1–Mg1 3.020 → 3.067", "C3–Si4 1.857 → 1.812", "Si5–C3 1.860 → 1.816", "C3–Si6 1.860 → 1.832", "Si5–C4 1.868 → 1.892", "Si4–C5 1.878 → 1.901"], "shortest_distances_between_a_vacancy's_neighbours_Å": ["Si–Mg 3.02 → 3.07 (3.08 in the perfect crystal)", "Si–Mg 3.02 → 3.07 (3.08 in the perfect crystal)", "Si–Mg 3.08 → 3.13 (3.08 in the perfect crystal)", "Si–Si 3.21 → 3.19 (3.08 in the perfect crystal)", "Si–Si 3.28 → 3.26 (3.08 in the perfect crystal)", "Si–Si 3.29 → 3.26 (3.08 in the perfect crystal)"], "columns": "atom | place at x = 0, in Å from the defect's middle | move to x = 1, in Å | moments at x = 0 and 1, in μB | Bader charges likewise", "nearest_atoms": ["Mg1 | -0.69 0.41 0.29 | -0.08 0.03 0.02 | 0.06 0.00 | 1.60 1.61", "Si1 | 0.71 -2.27 0.38 | -0.01 0.01 -0.01 | 0.00 0.00 | 2.18 2.20", "Si2 | 2.33 0.51 0.37 | -0.03 -0.01 -0.01 | 0.00 0.00 | 2.24 2.19", "Si3 | 0.71 -0.41 -2.33 | -0.01 0.00 0.01 | 0.00 0.00 | 2.35 2.35", "C1 | -0.85 2.38 -0.36 | 0.02 0.02 0.01 | 0.05 0.00 | -2.84 -2.88", "C2 | -0.85 0.45 2.37 | 0.02 0.02 0.02 | 0.05 0.00 | -2.83 -2.88", "C3 | -2.58 -0.52 -0.37 | 0.08 0.02 0.02 | 0.43 0.00 | -2.45 -2.88", "Si4 | -2.41 -2.21 0.36 | -0.02 0.04 -0.04 | 0.04 0.00 | 2.86 2.87", "Si5 | -2.41 -0.39 -2.22 | -0.01 -0.02 0.06 | 0.04 0.00 | 2.87 2.88", "Si6 | -3.96 0.50 0.36 | 0.04 -0.04 -0.03 | 0.03 0.00 | 2.86 2.86", "C4 | -2.39 1.38 -2.81 | 0.00 -0.01 0.01 | 0.00 0.00 | -2.86 -2.85", "C5 | -2.40 -2.19 2.24 | 0.00 0.01 -0.01 | 0.00 0.00 | -2.86 -2.86"]}, "curves_in_HSE06": {"columns": "x | Q in u½Å | the cell's energy in eV above its own minimum, of Mg_Si–v_C(+1) | of Mg_Si–v_C(0). Brackets mark a point that the curve leaves out, as one charge's electrons are changing their state there or before it, and a dash one that wasn't obtained.", "points": ["-3.15 | -2.78 | 2.588 | 4.694", "-2.29 | -2.03 | 1.394 | 3.124", "-1.50 | -1.33 | 0.600 | 1.885", "-0.74 | -0.65 | 0.144 | 0.946", "0.00 | 0.00 | 0.000 | 0.325", "0.25 | 0.22 | 0.016 | 0.185", "0.50 | 0.44 | 0.064 | 0.083", "0.75 | 0.66 | 0.142 | 0.021", "1.00 | 0.88 | 0.247 | 0.000", "1.65 | 1.46 | (0.449) | 0.146", "2.30 | 2.04 | – | 0.611", "2.95 | 2.61 | – | 1.411", "3.62 | 3.20 | – | 2.612"]}, "host_crystal": {"primitive_cell_Å": ["3.0779 0.0000 0.0000", "-1.5390 2.6655 0.0000", "0.0000 0.0000 10.0772"], "supercell_matrix": [[0, 4, 0], [2, -1, -1], [-5, -2, 0]], "nearest_image_Å": 12.3, "means_over_directions_in_r²SCAN": {"optical_permittivity": 6.64, "static_permittivity": 10.0, "mean_longitudinal_optical_phonon_meV": 121}, "masses_of_one_band_and_valley_in_HSE06": {"electron": {"density_of_states": 0.35, "harmonic_mean": 0.34}, "hole": {"density_of_states": 1.6, "harmonic_mean": 0.68}}}, "run_times": ["HSE06 relaxation and search for lower electronic states in our DFT code, 3 runs (159 atoms): 20 to 29 s each on one H100.", "HSE06 in our DFT code: both charges' relaxations, the points of both curves, and the searches for lower electronic states (159 atoms): 152 s on one H100.", "HSE06 relaxation of the perfect supercell, and band edges in the primitive cell, in our DFT code (160 atoms): 12 s on one H200.", "HSE06 electron–phonon couplings with the band edges in our DFT code (159 atoms): 109 s on one H100.", "DD-r²SCAN in our DFT code: both charges' relaxations, the points of both curves, and the searches for lower electronic states (159 atoms): 194 s on one H100.", "DD-r²SCAN relaxation of the perfect supercell, and band edges in the primitive cell, in our DFT code (160 atoms): 15 s on one H100.", "HISS in our DFT code: both charges' relaxations, the points of both curves, and the searches for lower electronic states (159 atoms): 188 s on one H100.", "HISS relaxation of the perfect supercell, and band edges in the primitive cell, in our DFT code (160 atoms): 33 s on one H200.", "r²SCAN in our DFT code: both charges' relaxations, the points of both curves, and the searches for lower electronic states (159 atoms): 1,730 s on 32 vCPUs (Intel Xeon).", "r²SCAN relaxation of the perfect supercell, and band edges in the primitive cell, in our DFT code (160 atoms): 17 s on 32 vCPUs (AMD EPYC)."]}